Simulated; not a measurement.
{"formula": "NiMnP2O7", "space_group": "C2", "property": "surface energy and band edges", "of": {"face": "(3 1 -1)", "terminations": ["O (out of NiO), with half a plane of O at 0.25 Å and O at 0.55 Å beneath it as cut", "O, with half a plane of O at 0.14 Å, 2 O at 0.26 Å, Ni (out of NiO) at 0.41 Å and P at 0.59 Å beneath it as cut"]}, "method": {"name": "r²SCAN+U (U = 2.4 eV on Ni and 1.7 eV on Mn) on a slab", "program": "dft"}, "notes": ["The cut isn't flat, but goes round some atoms.", "The cut breaks 6.8 Mn–O (2.13 to 2.45 Å), 6.8 Ni–O (2.06 to 2.11 Å) and 1.7 P–O (1.59 Å) bonds per nm², for the two new faces together.", "The slab's two sides differ, so its energy and stress are their means, and any pair of numbers is in the order of the terminations.", "With a U, the d or f electrons at a face may have several states, and no other was sought.", "The slab is bare and stoichiometric. A learned potential (PET-OMat) chose its cut and starting positions, from which r²SCAN+U relaxed it, with its middle held.", "The remaining notes are on the crystal's structure and ground state.", "In our tests on oxides, the gap in r²SCAN with a U missed measured ones by 0.5 eV on average, and was about as often too wide as too narrow.", "r²SCAN+U can choose the wrong magnetic order, or give one to a crystal that really has none."], "caution": "Some of these results are doubtful; see the notes after them.", "values": {"mean_surface_energy_J_per_m2": null, "ionisation_energy_eV": null, "electron_affinity_eV": null}, "structure": {"cell": {"a": 6.536, "b": 8.378, "c": 4.507, "beta": 102.61}, "sites": [["Ni", "2a", 0, 0, 0], ["Mn", "2a", 0, 0.3781, 0], ["P", "4c", 0.2157, 0.6757, 0.4094], ["O", "2b", 0, 0.6331, 0.5], ["O", "4c", 0.1265, 0.1837, 0.2872], ["O", "4c", 0.2023, 0.8316, 0.2365], ["O", "4c", 0.2461, 0.5313, 0.2155]], "relaxed_in": "r²SCAN+U (U = 2.4 eV on Ni and 1.7 eV on Mn)", "starting_structure": "a calculated one from the Materials Project", "slab": {"atoms": 198, "thickness_A": 18.4, "surface_cell": {"a": 9.51, "b": 12.98, "gamma": 106.9}}}, "ground_state": {"method": "r²SCAN+U", "program": "dft", "energy_above_hull_meV_per_atom": 0, "magnetic_order": "antiferromagnetic"}, "notes_on_the_results": {"notes": ["More than 3.5 Å below the face, neighbouring atoms move 0.6 Å against each other as the slab relaxes, so it may no longer be a piece of this crystal. So its figures are unreliable, and none is given as a value."], "on_the_method": {"known_error": "None applies, since it gives no value."}}, "run_times": {"this_property": ["The learned potential PET-OMat, first guess at the structure, which DFT may not use (22 atoms): 13 s on 4 vCPUs (Intel Xeon).", "The learned potential PET-OMat, screening and relaxations of candidate slabs, 7 runs: from 8 s (at most 96 atoms) to 12 min (at most 96 atoms, 9 faces) on 16 vCPUs, summing to 34 min.", "r²SCAN+U single point, 17 runs (spin-polarised): from 10 s (22 atoms, 64 k-points) to 76 min (198 atoms, 6 k-points, cell with vacuum) on 16 vCPUs (Intel Xeon), summing to 2.8 h.", "r²SCAN+U single point, 4 runs (22 atoms, spin-polarised): from 19 s (60 k-points) to 63 s (72 k-points) on 4 vCPUs, summing to 2.9 min.", "r²SCAN+U single point (198 atoms, 30 k-points, spin-polarised, cell with vacuum): 67 min on 32 vCPUs (Intel Xeon).", "r²SCAN+U relaxation in a fixed cell, 6 runs (4 k-points, spin-polarised, cell with vacuum): from 2.0 min (88 atoms, 7 steps) to 20 min (198 atoms, 8 steps) on 16 vCPUs (Intel Xeon), summing to 42 min.", "r²SCAN+U single point with band energies, 3 runs (spin-polarised, cell with vacuum): from 13 min (132 atoms, 9 k-points, bands at 17 k-points) to 35 min (198 atoms, 6 k-points, bands at 14 k-points) on 16 vCPUs (Intel Xeon), summing to 61 min.", "r²SCAN+U single point with band energies, 2 runs (22 atoms, bands at 1 k-point, spin-polarised): 23 s (24 k-points) and 45 s (45 k-points) on 4 vCPUs (Intel Xeon).", "HSE06 single point with band energies (22 atoms, 24 k-points, bands at 4 k-points, spin-polarised): 81 s on 16 vCPUs (Intel Xeon).", "HSE06 single point (88 atoms, 4 k-points, spin-polarised, cell with vacuum): 9.9 min on 16 vCPUs (Intel Xeon).", "Together these used 120 vCPU-hours.", "These runs were for 6 cuts of its faces together."]}}